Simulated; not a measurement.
{"formula": "K2LaPuO4", "space_group": "P2/m", "property": "orbital make-up of the electronic states", "method": {"name": "r²SCAN+U (U = 1 eV on Pu), with Löwdin's projections of the states", "program": "dft", "known_error": "We haven't tested it with a U on an f shell, and without a U another choice of orbitals often changes a share by 10 to 60% of itself, and typically moves a centre by 0.1 eV, or by 0.3 for an early metal's d and 0.7 for a metal's p."}, "notes": ["The DFT code projects the states on free atoms' orbitals, made orthogonal by Löwdin's method, and our own script averages over energy, so counts and shares are approximate.", "A shell's centre is the mean energy of the middle 80% of its filled states, over all its element's atoms, and its marks are the means around their 10% and 90% points. Its count includes its share of the bonds, so a formally empty shell has one too.", "What a shell has below the lowest energy that is counted, as in the 2s bands of N, O and F, is left out, so its count can be short.", "Energies are from the valence-band top, and states are counted down to −12 eV, or −17 for K 3p. A shell may have gaps between its marks, so its centre is a mean and needn't be a level. Weight in a distant band can pull a mark far out, and the centre too.", "The U lowers the filled states of the shell that it acts on and raises the empty ones, so these figures depend on its size.", "In reality the 5f states of Pu are much changed by spin–orbit coupling and by correlation, which are left out, so their figures are only a rough guide.", "The shares of the highest filled and the lowest empty state are means over any states that are degenerate with them. Those within 0.3 eV can differ, since a flatter band nearby can outweigh that state.", "The rest of the states lies in shells that aren't named, such as most elements' outer s, or in no orbital, as between the atoms. Most metals' empty p shells aren't projected on, so their neighbours' counts and shares take in part of that weight.", "The d shells of La and Pu are wide enough to take in part of the neighbours' states, so their weight in the filled states can be too high.", "The f shell of La is empty in the free atom, so its count is mixed in from other states, and its weight in the filled states depends much on the projection.", "The remaining notes are on the crystal's structure and ground state.", "With spin–orbit coupling a gap in r²SCAN+U is usually too narrow, so it needn't be nearer the real one than the gap without.", "r²SCAN+U can choose the wrong magnetic order, or give one to a crystal that really has none."], "caution": "The crystal's structure or ground state is in some doubt; see the notes after the results.", "values": {"filled_shells": {"K 3p": {"electrons_per_atom": 5.9, "centre_eV": -14.82, "lower_mark_eV": -15.2, "upper_mark_eV": -14.6}, "La 5d": {"electrons_per_atom": 1.2, "centre_eV": -3.92, "lower_mark_eV": -4.6, "upper_mark_eV": -2.8}, "La 4f": {"electrons_per_atom": 0.2, "centre_eV": -3.11, "lower_mark_eV": -4.1, "upper_mark_eV": -2.1}, "Pu 6d": {"electrons_per_atom": 1.2, "centre_eV": -3.94, "lower_mark_eV": -4.6, "upper_mark_eV": -3.0}, "Pu 5f": {"electrons_per_atom": 5.2, "centre_eV": -0.65, "lower_mark_eV": -2.8, "upper_mark_eV": -0.1}, "O 2p": {"electrons_per_atom": 4.9, "centre_eV": -3.5, "lower_mark_eV": -4.4, "upper_mark_eV": -2.8}}, "shares_within_0.3_eV_of_the_valence_band_top_percent": {"Pu 5f": 92, "O 2p": 5, "La 5d": 1, "the rest": 1}, "shares_within_0.3_eV_of_the_conduction_band_bottom_percent": {"Pu 5f": 67, "La 5d": 9, "Pu 6d": 9, "O 2p": 4, "La 4f": 2, "the rest": 9}, "shares_of_the_highest_filled_state_percent": {"Pu 5f": 84, "O 2p": 12, "La 5d": 2, "La 4f": 1, "the rest": 2}, "shares_of_the_lowest_empty_state_percent": {"Pu 6d": 30, "La 5d": 28, "O 2p": 6, "La 4f": 1, "the rest": 35}}, "structure": {"cell": {"a": 6.359, "b": 3.654, "c": 6.569, "beta": 109.08}, "sites": [["K", "1a", 0, 0, 0], ["K", "1e", 0.5, 0.5, 0], ["La", "1f", 0, 0.5, 0.5], ["Pu", "1g", 0.5, 0, 0.5], ["O", "2m", 0.2363, 0, 0.6935], ["O", "2n", 0.2753, 0.5, 0.3091]], "relaxed_in": "r²SCAN+U (U = 1 eV on Pu)", "starting_structure": "a calculated one from the Alexandria database"}, "ground_state": {"method": "r²SCAN+U", "program": "dft", "energy_above_hull_meV_per_atom": 2, "magnetic_order": "antiferromagnetic"}, "notes_on_the_results": {"notes": ["The highest energy at which K 3p holds most of the states is −14.50 eV, and the next band begins 9.40 eV above that.", "The remaining notes are on the crystal's structure and ground state.", "The ground state's moments on plutonium are the spins alone, without the orbital moments that spin–orbit coupling brings. The real moments on plutonium, and their order, may be quite different, or they may vanish.", "The electrons with a U may settle in several states, and this is the lowest that a search found in this cell."]}, "run_times": {"this_property": ["r²SCAN+U single point with density of states (16 atoms, 84 k-points, 720-point k-mesh for the density of states, spin-polarised): 99 s on 16 vCPUs (Intel Xeon)."]}}